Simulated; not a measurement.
{"formula": "TaNiPd6", "space_group": "I4/mmm", "property": "relaxed structure and formation energy", "method": {"name": "r²SCAN", "program": "dft", "known_error": "On alloys and other crystals with few anions or none in our tests, it missed measured formation enthalpies by 0.05 eV per atom and volumes by 1.5% on average. Its competing phases and elements may have used any of our builds. Put on one zero, their energies agreed within 0.13 meV per atom in nine of ten, but about one magnetic run in fifty ended in another state."}, "notes": ["A learned potential took the relaxation's first steps, and DFT finished it. No distortion of lower symmetry was looked for, except any that an order of spins or orbitals brings, so the crystal may be unstable against one.", "The values with spin–orbit coupling rest on a further run, with no atom moved. All the others leave it out.", "The hull is built from a list of measured and predicted phases of these elements, in the same method. Most of those were relaxed by a learned potential and then loosely by DFT, which in a few left the potential's cell as it was.", "In our tests the cohesive energies of 22 transition metals missed by 0.4 eV per atom on average, and a compound carries its elements' errors in proportion.", "The states at the Fermi level are averaged over about 0.1 eV.", "A label such as Pd1 counts that element's sites, in the structure's order.", "The formation energy is relative to bcc Ta, ferromagnetic fcc Ni and fcc Pd (ferromagnetic in r²SCAN, unlike the real metal; the moments lower that metal by about 10 meV per Pd atom).", "Our list of phases has no other structure of this formula, so none was compared."], "structure": {"cell": {"a": 3.89, "c": 15.414}, "sites": [["Ta", "2a", 0, 0, 0], ["Ni", "2b", 0, 0, 0.5], ["Pd", "4e", 0, 0, 0.2522], ["Pd", "8g", 0, 0.5, 0.1175]], "relaxed_in": "r²SCAN", "before_relaxation": {"source": "a calculated one from the Alexandria database", "space_group": "I4/mmm", "cell": {"a": 3.928, "c": 15.628}, "sites": [["Ta", "2a", 0, 0, 0], ["Ni", "2b", 0, 0, 0.5], ["Pd", "4e", 0, 0, 0.2526], ["Pd", "8g", 0, 0.5, 0.1176]]}}, "values": {"formation_energy_eV_per_atom": -0.303, "energy_above_hull_meV_per_atom": 26, "cohesive_energy_eV_per_atom": 4.95, "band_gap_eV": 0.0, "states_at_fermi_level_per_eV_per_atom": 0.34, "unenhanced_sommerfeld_coefficient_mJ_per_K2_per_mol_of_atoms": 0.8, "density_g_per_cm3": 12.5, "volume_Å3_per_atom": 14.58, "magnetic_order": "none", "formation_energy_with_spin_orbit_eV_per_atom": -0.302, "band_gap_with_spin_orbit_eV": 0.0, "states_at_fermi_level_with_spin_orbit_per_eV_per_atom": 0.35, "dimensions_of_bonding": 3, "is_polar": false, "nearest_neighbours_Å": {"Ni–Pd": 2.66, "Ta–Pd": 2.66, "Pd–Pd": 2.75}, "neighbours": {"Ta": "8 Pd at 2.66 Å and 4 Ni at 2.75 Å [cuboctahedron]", "Ni": "8 Pd at 2.66 Å and 4 Ta at 2.75 Å [cuboctahedron]", "Pd1": "12 Pd (4 at 2.75, 4 at 2.80 and 4 at 2.85 Å) [cuboctahedron]", "Pd2": "2 Ta at 2.66 Å, 2 Ni at 2.66 Å and 8 Pd (4 at 2.75, 2 at 2.80 and 2 at 2.85 Å) [cuboctahedron]"}, "shortest_distances_of_other_pairs_Å": {"Ta–Ta": 3.89, "Ni–Ni": 3.89}, "lowest_mixture_of_other_formulas": [{"formula": "TaPd8", "space_group": "I4/mmm", "share_of_atoms": 0.75, "formation_energy_eV_per_atom": -0.328, "structure_is_from": "OQMD"}, {"formula": "TaNi4Pd", "space_group": "F-43m", "share_of_atoms": 0.188, "formation_energy_eV_per_atom": -0.306, "structure_is_from": "Alexandria"}, {"formula": "TaPd5", "space_group": "Cmmm", "share_of_atoms": 0.062, "formation_energy_eV_per_atom": -0.4, "structure_is_from": "Alexandria"}], "energy_above_that_mixture_meV_per_atom": 26}, "notes_on_the_results": {"notes": ["The relaxed crystal is itself among the listed phases, one from Alexandria.", "No lower state came from starting with parallel or opposed spins."]}, "run_times": {"relaxation_and_ground_state": ["The learned potential PET-OMat, first guess at the structure, which DFT may not use (8 atoms): 10 s on 4 vCPUs (AMD EPYC).", "r²SCAN single point, 9 runs: from 8 s (8 atoms, 392 k-points, light settings) to 29 s (16 atoms, 196 k-points, spin-polarised, light settings) on 4 vCPUs (AMD EPYC), summing to 2.1 min.", "r²SCAN single point, 2 runs (16 atoms, spin-polarised, light settings): 13 s (200 k-points) and 16 s (288 k-points) on 16 vCPUs (AMD EPYC).", "r²SCAN relaxation (8 atoms, 400 k-points, 5 steps): 18 s on 4 vCPUs (AMD EPYC).", "r²SCAN single point with band energies (8 atoms, 400 k-points, bands at 172 k-points): 20 s on 4 vCPUs (AMD EPYC).", "r²SCAN single point with density of states (8 atoms, 243 k-points, 1,944-point k-mesh for the density of states): 19 s on 4 vCPUs (AMD EPYC).", "r²SCAN+SOC single point with density of states (8 atoms, 243 k-points, 1,944-point k-mesh for the density of states): 22 s on 16 vCPUs (AMD EPYC).", "Together these used 26 vCPU-minutes."]}}